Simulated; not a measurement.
{"formula": "Sr2YCo2GaO7", "space_group": "Ima2", "property": "band gap and magnetic moments under pressure", "method": {"name": "r²SCAN+U (U = 2.3 eV on Co), from cells of slightly less and more volume with the shape and atoms relaxed, at 0 K", "program": "dft", "known_error": "In our tests of r²SCAN on nine mostly stiff crystals without moments, the gap's dE/d ln V was on average 1.0 eV from the measured one and its dE/dP 7 meV per GPa, though a soft crystal's error per GPa can be many times that, and those tests say nothing of a magnet's slopes."}, "notes": ["The remaining notes are on the crystal's structure and ground state.", "In our tests on oxides, the gap in r²SCAN with a U missed measured ones by 0.5 eV on average, and was about as often too wide as too narrow.", "r²SCAN+U can choose the wrong magnetic order, or give one to a crystal that really has none."], "caution": "Some of these results are doubtful; see the notes after them.", "values": {"gap_slope_with_pressure_meV_per_GPa": -23.6, "gap_slope_with_log_volume_eV": 2.65, "least_direct_gap_slope_with_log_volume_eV": -0.25, "log_moment_slope_with_log_volume": 0.19, "hydrostatic_bulk_modulus_GPa": 112}, "structure": {"cell": {"a": 22.26, "b": 5.66, "c": 5.504}, "sites": [["Sr", "8c", 0.1513, 0.0262, 0], ["Y", "4a", 0, 0, 0.0134], ["Co", "8c", 0.0794, 0.5063, 0.0115], ["Ga", "4b", 0.25, 0.5743, 0.9738], ["O", "4b", 0.25, 0.6326, 0.6359], ["O", "8c", 0.0643, 0.2225, 0.2409], ["O", "8c", 0.0668, 0.7205, 0.2929], ["O", "8c", 0.1765, 0.0533, 0.5401]], "relaxed_in": "r²SCAN+U (U = 2.3 eV on Co)", "starting_structure": "a calculated one from the Materials Project"}, "ground_state": {"method": "r²SCAN+U", "program": "dft", "energy_above_hull_meV_per_atom": 27, "band_gap_eV": 2.07, "magnetic_order": "antiferromagnetic"}, "notes_on_the_results": {"notes": ["With 2% less and more volume (steps of 0.02 in ln V), and the shape and atoms relaxed, in the same magnetic order, the pressure changes by +2.34 and −2.15 GPa, which is a bulk modulus of 112 GPa. Each 1% of volume changes a by 0.35%, b by 0.35% and c by 0.30%.", "The r²SCAN+U gap changes by −57 meV when squeezed and by +49 meV when stretched, so dE/d ln V is 2.65 eV and dE/dP is −23.6 meV per GPa.", "The least direct gap changes by +3 meV when squeezed and by −7 meV when stretched, so its dE/d ln V is −0.25 eV and its dE/dP is 2.3 meV per GPa. The two sides differ, so that slope is rough.", "The integral of the spin density's size, which is 0.43 μB per atom, changes by −0.39% when squeezed and by +0.37% when stretched, so d ln m/d ln V is 0.19.", "A slope of under 1 eV in the volume is within the method's error, so even its sign is unsure.", "The remaining notes are on the crystal's structure and ground state.", "The crystal's relaxation began in space group P1 with 26 atoms in the primitive cell, and ended within 0.03 Å of the higher symmetry of space group Ima2."]}, "run_times": {"this_property": ["r²SCAN+U relaxation in a fixed cell, 7 runs (52 atoms, 60 k-points, spin-polarised): from 4.6 min (1 step) to 30 min (8 steps) on 16 vCPUs (Intel Xeon), summing to 2.1 h.", "r²SCAN+U single point with band energies, 3 runs (52 atoms, 60 k-points, spin-polarised): from 3.4 min (bands at 37 k-points) to 6.4 min (bands at 26 k-points) on 16 vCPUs (Intel Xeon), summing to 16 min.", "Together these used 38 vCPU-hours."]}}